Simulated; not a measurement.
{"formula": "Fe6Pd5Au", "space_group": "Immm", "property": "magnetic ground state among collinear orders", "method": {"name": "r²SCAN", "program": "dft", "known_error": "On metals of V to Ni other than oxides and halides in our tests, it told rightly whether a magnet has a net moment or is an antiferromagnet in 82 of 96, made strong magnets' net moments 14% too large on average, and gave moments to 13 of 22 that have no magnetic order. Its competing phases and elements may have used any of our builds. Put on one zero, their energies agreed within 0.13 meV per atom in nine of ten, but about one magnetic run in fifty ended in another state."}, "notes": ["The moments are spins alone, and a site's is that within a sphere whose radius is about 0.4 of its atom's shortest bond.", "A label such as Fe1 counts that element's sites, in the structure's order.", "The values with spin–orbit coupling rest on a further run, with no atom moved and the spins started along c. All the others leave it out.", "Moments that are too large can reverse the polarisation's sign, as they do in iron.", "r²SCAN puts the magnetic metals Cr, Fe and Co too low in energy beside many of their compounds, so one that has been made can seem unstable, most of all where that element is among its competing phases.", "In our tests r²SCAN made most magnetic metals' net moments too large, a few by over half. A weak moment can be several times too large, and even a large one may not be real."], "caution": "Some of these results are doubtful; see the notes after them.", "structure": {"cell": {"a": 3.828, "b": 7.589, "c": 11.476}, "sites": [["Fe", "4g", 0, 0.2448, 0], ["Fe", "8l", 0, 0.2526, 0.3319], ["Pd", "2b", 0, 0.5, 0.5], ["Pd", "4i", 0, 0, 0.1673], ["Pd", "4j", 0.5, 0, 0.3329], ["Au", "2c", 0.5, 0.5, 0]], "relaxed_in": "r²SCAN", "starting_structure": "a calculated one from the Alexandria database"}, "values": {"magnetic_order": "ferromagnetic", "kind_of_order_is_decided_in_this_method": true, "net_moment_μB_per_formula_unit": 20.61, "magnetisation_T": 1.44, "site_moments_μB": {"Fe1": 3.25, "Fe2": 3.25, "Pd1": 0.38, "Pd2": 0.37, "Pd3": 0.35, "Au": 0.13}, "spin_polarisation_at_fermi_level_percent": -59, "with_spin_orbit": {"sizes_of_spin_moments_μB": {"Fe": 3.24, "Pd": 0.35}, "net_spin_moment_μB_per_formula_unit": 20.41}, "without_it_on_the_same_k_points": {"sizes_of_spin_moments_μB": {"Fe": 3.24, "Pd": 0.35}, "net_spin_moment_μB_per_formula_unit": 20.42}, "list_of_orders": [{"order": "parallel spins", "energy_meV_per_magnetic_atom": 0}, {"order": "spins opposed in none of the Fe2–Fe2 pairs at 2.68 Å, half of the Fe1–Fe1 pairs at 3.71 Å and none of the Fe1–Fe2 pairs at 3.82 Å", "energy_meV_per_magnetic_atom": 41}, {"order": "spins opposed in none of the Fe2–Fe2 pairs at 2.68 Å, all of the Fe1–Fe1 pairs at 3.71 Å and none of the Fe1–Fe2 pairs at 3.82 Å", "energy_meV_per_magnetic_atom": 93}, {"order": "spins opposed in all of the Fe2–Fe2 pairs at 2.68 Å, none of the Fe1–Fe1 pairs at 3.71 Å and all of the Fe1–Fe2 pairs at 3.82 Å", "energy_meV_per_magnetic_atom": 132}]}, "ground_state": {"method": "r²SCAN", "program": "dft", "energy_above_hull_meV_per_atom": 29}, "notes_on_the_results": {"notes": ["By their coarse meshes of k-points, the list's energies can be several meV off.", "The polarisation is averaged over about 0.1 eV, and is negative since it favours the minority spin.", "This is the lowest state found from 19 collinear starts. The list's distances and energies, per Fe, are from rougher runs with fewer k-points, on the structure relaxed from parallel spins. With the two compared states relaxed and with the full k-points, the best other state of short period (spins opposed in none of the Fe2–Fe2 pairs at 2.68 Å, all of Fe1–Fe1 at 3.71 Å and none of Fe1–Fe2 at 3.82 Å) lies 86 meV per Fe higher. An order that turns over less often, as with two layers up and two down, or unevenly, as with one spin in four, lies closer to parallel spins, at +37 meV per Fe with the full k-points, but isn't counted as the best other state. The list leaves out further states, from +152 up."]}}